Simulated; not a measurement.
{"formula": "C13H9Cu2IN4", "space_group": "P2_1/m", "property": "Bader charges", "method": {"name": "r²SCAN+rVV10, with Bader's analysis of the density", "program": "our DFT code", "known_error": "In our tests on over 100 crystals, our DFT code's and VASP's mean charges of an element differed by 0.01 e in the median, and by about 0.3 e at most, in perchlorates, where our DFT code's match a calculation with all the electrons."}, "notes": ["Sites are numbered by element in the order of the structure's list, and are given only where an element's atoms differ by 0.05 e or more.", "A Bader charge is not an oxidation state: in a salt it's usually smaller, and in an alloy it also counts how the atoms share the space.", "Our own script averages the atoms' charges, and gives any maximum of the density on a bond between two like atoms of a non-metal or metalloid to those atoms.", "The values leave out spin–orbit coupling.", "The remaining notes are on the crystal's structure and ground state.", "r²SCAN binds monovalent Cu in halides too weakly against divalent Cu and the metal, by 0.3 to 0.5 eV for each Cu atom in our tests against measurement. So it makes the real CuCl, CuBr and CuI unstable, and halides with less Cu too stable.", "r²SCAN+rVV10 puts Cu's and Ag's filled d levels too high, so such a compound's gap is typically 0.6 to 1.1 eV too narrow, and can close."], "values": {"mean_charges_e": {"Cu": 0.61, "C": 0.22, "N": -1.06, "H": 0.09, "I": -0.57}, "charges_of_unlike_sites_e": {"C1": -0.04, "C2": 0.51, "C3": -0.03, "C4": 0.46, "C5": -0.04, "C6": 0.02, "C7": 0.5, "N1": -0.78, "N2": -1.33}, "mean_basin_volumes_Å3": {"Cu": 15.8, "C": 9.8, "N": 12.2, "H": 5.9, "I": 46.9}}, "structure": {"cell": {"a": 5.416, "b": 15.337, "c": 7.422, "beta": 89.76}, "sites": [["Cu", "4f", 0.0501, 0.1496, 0.1096], ["C", "2e", 0.5088, 0.25, 0.7839], ["C", "4f", 0.2456, 0.5215, 0.1512], ["C", "4f", 0.3299, 0.5255, 0.6835], ["C", "4f", 0.3622, 0.678, 0.1525], ["C", "4f", 0.3681, 0.0619, 0.7211], ["C", "4f", 0.413, 0.5871, 0.193], ["C", "4f", 0.4943, 0.0867, 0.2675], ["N", "4f", 0.17, 0.7058, 0.0502], ["N", "4f", 0.2837, 0.0636, 0.1847], ["H", "2e", 0.3524, 0.25, 0.6946], ["H", "4f", 0.0715, 0.5388, 0.089], ["H", "4f", 0.1659, 0.5477, 0.6139], ["H", "4f", 0.2324, 0.1105, 0.6826], ["H", "4f", 0.4812, 0.6554, 0.7037], ["I", "2e", 0.0045, 0.25, 0.4127]], "relaxed_in": "r²SCAN+rVV10", "starting_structure": "a measured one from the Crystallography Open Database"}, "ground_state": {"method": "r²SCAN+rVV10", "program": "our DFT code", "energy_above_hull_meV_per_atom": 230, "magnetic_order": "none"}, "notes_on_the_results": {"notes": ["The remaining notes are on the crystal's structure and ground state.", "Its volume ends 6% smaller than in the measured structure from which it began. The calculation leaves out thermal and zero-point expansion."]}, "run_times": {"this_property": ["Our DFT code, r²SCAN+rVV10 single point with Bader charges (58 atoms, 64 k-points): 46 s on 16 vCPUs (AMD EPYC)."]}}